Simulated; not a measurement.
{"formula": "WSe6ICl6", "space_group": "P-1", "property": "band gap and magnetic moments under pressure", "method": {"name": "r²SCAN+U+rVV10 (U = 3 eV on W), from cells of slightly less and more volume with the shape and atoms relaxed, at 0 K", "program": "dft", "known_error": "In our tests of r²SCAN on nine mostly stiff crystals without moments, the gap's dE/d ln V was on average 1.0 eV from the measured one and its dE/dP 7 meV per GPa, though a soft crystal's error per GPa can be many times that, and those tests say nothing of a magnet's slopes."}, "notes": ["Its molecules, chains or layers are only weakly bound to one another, so the modulus, and any slope per GPa, is rough.", "The slopes leave out spin–orbit coupling, which can change them.", "The remaining notes are on the crystal's structure and ground state.", "The magnetic orders were compared without spin–orbit coupling, which is strong on W, and can change which is lowest.", "r²SCAN+U+rVV10 can choose the wrong magnetic order, or give one to a crystal that really has none.", "A U can give moments to a compound with one d electron that really has none, as it does the metal SrVO₃, and VO₂, whose ions really pair."], "caution": "The crystal's structure or ground state is in some doubt; see the notes after the results.", "values": {"gap_slope_with_pressure_meV_per_GPa": -121, "gap_slope_with_log_volume_eV": 1.99, "least_direct_gap_slope_with_log_volume_eV": 2.11, "log_moment_slope_with_log_volume": -0.17, "hydrostatic_bulk_modulus_GPa": 16.5}, "structure": {"cell": {"a": 6.666, "b": 7.407, "c": 8.014, "alpha": 92.51, "beta": 98.06, "gamma": 95.83}, "sites": [["W", "1a", 0, 0, 0], ["Se", "2i", 0.3533, 0.7215, 0.6235], ["Se", "2i", 0.4366, 0.4822, 0.2274], ["Se", "2i", 0.4762, 0.2449, 0.62], ["I", "1g", 0, 0.5, 0.5], ["Cl", "2i", 0.0841, 0.0131, 0.2939], ["Cl", "2i", 0.1244, 0.7181, 0.983], ["Cl", "2i", 0.3237, 0.1439, 0.9735]], "relaxed_in": "r²SCAN+U+rVV10 (U = 3 eV on W)", "starting_structure": "a calculated one from the Materials Project"}, "ground_state": {"method": "r²SCAN+U+rVV10", "program": "dft", "energy_above_hull_meV_per_atom": 0, "band_gap_eV": 1.06, "band_gap_with_spin_orbit_eV": 1.02, "magnetic_order": "ferromagnetic", "kind_of_order_is_decided_in_this_method": false}, "notes_on_the_results": {"notes": ["With 2% less and more volume (steps of 0.02 in ln V), and the shape and atoms relaxed, in the same magnetic order, the pressure changes by +0.36 and −0.30 GPa, which is a bulk modulus of 16.5 GPa. Each 1% of volume changes a by 0.25%, b by 0.49% and c by 0.28%, and the angles too.", "The r²SCAN+U+rVV10 gap changes by −41 meV when squeezed and by +39 meV when stretched, so dE/d ln V is 1.99 eV and dE/dP is −120.6 meV per GPa.", "The least direct gap changes by −43 meV when squeezed and by +41 meV when stretched, so its dE/d ln V is 2.11 eV and its dE/dP is −128.0 meV per GPa.", "The integral of the spin density's size, which is 0.09 μB per atom, changes by +0.37% when squeezed and by −0.32% when stretched, so d ln m/d ln V is −0.17. The net moment doesn't change.", "The remaining notes are on the crystal's structure and ground state.", "The magnetic order is undecided, since the lowest states are too close to rank with confidence.", "The gap depends on the order: in r²SCAN+U+rVV10 and on the same k-points, another state, with opposed spins and no net moment, has a gap that is 0.17 eV wider.", "The gap in r²SCAN+U+rVV10 may be too narrow, but a U on Mo or W can also open a gap in a crystal that is really a metal."]}, "run_times": {"this_property": ["r²SCAN+U+rVV10 relaxation in a fixed cell, 11 runs (14 atoms, 120 k-points, spin-polarised): from 41 s (1 step) to 2.7 min (7 steps) on 16 vCPUs (AMD EPYC), summing to 19 min.", "r²SCAN+U+rVV10 single point with band energies, 3 runs (14 atoms, 120 k-points, bands at 51 k-points, spin-polarised): 30 to 47 s each on 16 vCPUs (AMD EPYC), summing to 2.0 min.", "Together these used 5.7 vCPU-hours."]}}